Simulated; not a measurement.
{"subject": "A step of wet etching: the Si–N bond of Si(OH)₃–N(CH₃)SiH₃, attacked in water by HF₂⁻, with 3 further water molecules", "context": "The cluster is a free molecule that stands for one site of SiCN, with no lattice to hold it. The etchant is met in buffered and dilute HF. Clusters and etchants are crossed systematically, so this needn't be a workable etch, and one step's rate isn't a film's etch rate.", "cluster_smiles": "C[N:2]([SiH3])[Si:1](O)(O)O", "etchant_smiles": "[F-:3].F", "numbered_atoms": "1 is the centre, 2 leaves it, and 3 or an atom like it attacks. Protons on N, O, S and halogens are free to move, so the names are of the starting forms.", "total_charge": -1, "method": {"search": "A learned potential (OrbMol-v2), with a correction for the solvent that we fitted to DFT, searched at random for the complexes, intermediates and saddles, with protons passing directly or by way of the other molecules. It kept only paths on which the named etchant breaks the named bond, though a water may bind the centre too, and which leave the cluster's other bonds whole. So an attack by another of the molecules, on another bond or on a capping group may be faster. Most of that search ran on a quicker network that we taught to copy the potential, which then refined the lowest. All structures are closed shells, so no path by way of radicals, or of the solid's own electrons and holes, was searched.", "structures_and_vibrations": "B3LYP-D4 in PySCF, in a C-PCM continuum of water with SMD's radii (but at least 2 Å for metals), then converged the lowest candidates, followed each saddle downhill to both its ends by relaxations in short steps, and gave the vibrations, by differences of its forces. Its basis is def2-SVP on H to F, and def2-TZVP on heavier atoms without the main groups' f functions, with diffuse functions on N, chalcogens and halogens. Every structure, vibration and energy here is from DFT or beyond. ", "energies": "Final energies are single points by PySCF, in the def2-TZVPD basis with density fitting, in SMD's continuum of water at 25 °C, with SMD18's radii for Br and I and at least 2 Å for each metal. Elements past Kr have def2's scalar-relativistic core potentials, and there is no other relativity, no spin–orbit coupling and no counterpoise correction. The second continuum is C-PCM, with 1.2 times the van der Waals radii (1.32 Å for H, and at least 2.4 Å for metals) and no surface tensions. The values in a vacuum are on the same structures. There most ions with two or more negative charges don't bind their last electrons, which only the basis holds in. CCSD(T) is a composite estimate of its basis limit in a vacuum, with ωB97M-V's solvation energy added: Hartree–Fock in quadruple zeta, MP2's correlation extrapolated from triple and quadruple zeta (both by PySCF), and Psi4's DLPNO-CCSD(T) less its local MP2 in triple zeta, with its normal cut-offs, but for a tight one on pairs and looser ones on triples. The bases are jun-cc-pV(n+d)Z for H, B to F and Al to Cl, cc-pwCVnZ for the d block, and aug-cc-pwCVnZ less its highest diffuse shell for the heavier p block, with core potentials from Cu on. The d block's outer cores and the heavier p block's d shells are correlated, and other cores are frozen. On 14 small reactions of ours, the local approximation was 0.014 eV (0.6% of their mean size) from canonical CCSD(T) on average, and at most 0.04 eV (3%), and bound every complex a little too weakly.", "charges_and_bond_orders": "Charges, Wiberg's bond orders (both in intrinsic atomic orbitals) and frontier levels are ωB97M-V's in SMD. Atoms are numbered by their lines in that point's own structure, and angles are in degrees.", "free_energies": "A free energy adds to each method's energy the zero-point and thermal terms of a rigid rotor and harmonic oscillator, with Grimme's free-rotor entropy for soft modes, at 1 mol/L. Each state is the lowest arrangement that was found for it, with no symmetry number or entropy of conformers, so values are for one bond. Changes of conformer and of hydrogen bonds, the moves of protons away from an intermediate's centre or within the reactants' and products' complexes, and a metal's uptake of water are all taken to be fast.", "barriers_and_rates": "The barrier is the largest rise in free energy along the path, from the separate reactants, their complex, or any intermediate that is reached before that rise's top. B3LYP-D4, with estimated thermal terms, judges which minima off the path are so reached. But where such a minimum seemed deep enough to raise the barrier, and its way in lay within about 30 kJ/mol of that top, ωB97M-V at 25 °C settles it for all methods. Every method's barrier is along the path that is lowest by ωB97M-V, which needn't be its own lowest. Rates are Eyring's, with no tunnelling or recrossing. The continuum is that of pure water at 25 °C at every temperature, which is a rough stand-in for a hot or concentrated bath, and its own entropy is counted in the energy. Bringing molecules together costs a gas's entropy here, so a barrier from the separate reactants probably grows too fast with temperature, by roughly 15 kJ/mol in 100 K, and these rates give no reliable activation energy."}, "known_errors": "These calculations missed their check against measurements, in every method. On 31 measured rates of molecules in water, ωB97M-V's barriers are 13 kJ/mol (17%) off on average, which is over a hundredfold in rate. It orders 49 of 53 clearly different pairs of molecules' rates rightly, but its differences are about as far off as the measured ones are large. Against 19 etch rates of Si, Ge and their compounds, each taken as one site's barrier, it's 27 kJ/mol (30%) off, and orders only 16 of 21 clear pairs rightly, so it doesn't predict selectivities. Its 22 activation energies are 30 kJ/mol (51%) too low on average. No molecule tested an oxidation, fluoride's attack on Si, or any bond of Si or Ge but Si–O, and nothing tested HfO₂, ZrO₂, a low-k film or any III–V compound but AlN. For Si–N bonds, ωB97M-V's barriers are 38 kJ/mol (40%) too low on average against six etch rates of silicon nitride, and they wrongly make it faster than silica in dilute HF. In our own tests, three new searches in place of the one, with an earlier and less thorough way of following them up, moved 102 barriers by 4 kJ/mol (6%) on average, 13 of them by over 10, and by at most 26. Converging and vibrating the structures again in a triple-zeta basis on every atom moved 21 smaller cases' barriers by 1.2 kJ/mol (1.4%) on average, and by at most 4. The forces leave out the grid's response. Adding it, on a finer grid, moved 34 structures' free energies by 0.3 kJ/mol on average (0.4% of a typical barrier), and by at most 3.", "separate_reactants": {"about": "The zero of every level is the cluster alone at 1 mol/L, and the etchant together with its waters at 1 mol/L, each in the continuum. The etchant's waters are arranged as in a further search, for forms with fewer hydrogen bonds, whose softer vibrations lower the free energy. ", "cluster": {"centre": "Si4", "centre's_charge": 1.9, "centre's_neighbours": [{"atoms": "Si4–N2", "group": "N(C)(Si), which leaves", "length_ang": 1.706, "bond_order": 0.76, "charge": -1.04, "hydrogen_bonds_accepted": 0}, {"atoms": "Si4–O5", "group": "OH", "length_ang": 1.644, "bond_order": 0.74, "charge": -0.92, "hydrogen_bonds_accepted": 0, "angle_from_the_leaving_atom": 114}, {"atoms": "Si4–O6", "group": "OH", "length_ang": 1.641, "bond_order": 0.74, "charge": -0.91, "hydrogen_bonds_accepted": 0, "angle_from_the_leaving_atom": 111}, {"atoms": "Si4–O7", "group": "OH", "length_ang": 1.643, "bond_order": 0.74, "charge": -0.92, "hydrogen_bonds_accepted": 0, "angle_from_the_leaving_atom": 108}], "highest_filled_eV": -9.445, "lowest_empty_eV": 0.72}, "etchant_with_its_waters": {"molecules": "HF₂⁻ + 3 H₂O", "highest_filled_eV": -11.33, "imaginary_modes_counted_as_real_per_cm": ["52i"]}}, "mechanism": "associative: the centre takes a new group, and the bond breaks afterwards", "lowest_path_found": [{"point": "the reactants' complex", "molecules": "Si₂CH₉NO₃ + HF₂⁻ + 3 H₂O", "free_energy_at_25_C_kJ_per_mol": {"ωB97M-V": 16.1, "PBE0-D3(BJ)": 10.6, "r²SCAN-D4": 5.0, "LC-ωPBE-D3(BJ)": 21.5, "ωB97M-V in C-PCM": 7.4}, "energy_without_thermal_terms_by_ωB97M-V_kJ_per_mol": -61.1, "centre": "Si4", "centre's_charge": 1.87, "centre's_neighbours": [{"atoms": "Si4–N2", "group": "N(C)(Si), which leaves", "length_ang": 1.711, "bond_order": 0.76, "charge": -1.03, "hydrogen_bonds_accepted": 0}, {"atoms": "Si4–O5", "group": "OH", "length_ang": 1.635, "bond_order": 0.77, "charge": -0.94, "hydrogen_bonds_accepted": 0, "angle_from_the_leaving_atom": 111}, {"atoms": "Si4–O6", "group": "OH", "length_ang": 1.639, "bond_order": 0.76, "charge": -0.94, "hydrogen_bonds_accepted": 0, "angle_from_the_leaving_atom": 109}, {"atoms": "Si4–O7", "group": "OH", "length_ang": 1.656, "bond_order": 0.71, "charge": -0.91, "hydrogen_bonds_accepted": 1, "angle_from_the_leaving_atom": 108}]}, {"point": "saddle 1", "what": "Between the two ends of its descents, Si4–F8 forms.", "unstable_mode_per_cm": "173i", "that_mode_mostly_changes": ["Si4–F8"], "free_energy_at_25_C_kJ_per_mol": {"ωB97M-V": 60.7, "PBE0-D3(BJ)": 64.3, "r²SCAN-D4": 49.4, "LC-ωPBE-D3(BJ)": 66.3, "ωB97M-V in C-PCM": 60.8}, "energy_without_thermal_terms_by_ωB97M-V_kJ_per_mol": -30.6, "centre": "Si4", "centre's_charge": 1.87, "centre's_neighbours": [{"atoms": "Si4–N2", "group": "NH(C)(Si), which leaves", "length_ang": 1.878, "bond_order": 0.49, "charge": -0.81, "hydrogen_bonds_accepted": 0}, {"atoms": "Si4–O5", "group": "OH", "length_ang": 1.621, "bond_order": 0.8, "charge": -0.92, "hydrogen_bonds_accepted": 0, "angle_from_the_leaving_atom": 98}, {"atoms": "Si4–O6", "group": "OH", "length_ang": 1.642, "bond_order": 0.74, "charge": -0.9, "hydrogen_bonds_accepted": 0, "angle_from_the_leaving_atom": 93}, {"atoms": "Si4–O7", "group": "OH", "length_ang": 1.616, "bond_order": 0.81, "charge": -0.95, "hydrogen_bonds_accepted": 0, "angle_from_the_leaving_atom": 101}, {"atoms": "Si4–F8", "group": "F", "length_ang": 2.376, "bond_order": 0.17, "charge": -0.69, "hydrogen_bonds_accepted": 2, "angle_from_the_leaving_atom": 169}]}, {"point": "intermediate 1", "what": "an adduct", "molecules": "Si₂CH₁₀NO₃F + F⁻ + 3 H₂O", "free_energy_at_25_C_kJ_per_mol": {"ωB97M-V": -2.3, "PBE0-D3(BJ)": 5.1, "r²SCAN-D4": -7.7, "LC-ωPBE-D3(BJ)": 4.1, "ωB97M-V in C-PCM": 4.1}, "energy_without_thermal_terms_by_ωB97M-V_kJ_per_mol": -97.6, "centre": "Si4", "centre's_charge": 1.89, "centre's_neighbours": [{"atoms": "Si4–N2", "group": "NH(C)(Si), which leaves", "length_ang": 2.013, "bond_order": 0.4, "charge": -0.8, "hydrogen_bonds_accepted": 0}, {"atoms": "Si4–O5", "group": "OH", "length_ang": 1.683, "bond_order": 0.66, "charge": -0.88, "hydrogen_bonds_accepted": 1, "angle_from_the_leaving_atom": 84}, {"atoms": "Si4–O6", "group": "OH", "length_ang": 1.648, "bond_order": 0.75, "charge": -0.93, "hydrogen_bonds_accepted": 0, "angle_from_the_leaving_atom": 93}, {"atoms": "Si4–O7", "group": "OH", "length_ang": 1.669, "bond_order": 0.7, "charge": -0.92, "hydrogen_bonds_accepted": 0, "angle_from_the_leaving_atom": 86}, {"atoms": "Si4–F8", "group": "F", "length_ang": 1.71, "bond_order": 0.51, "charge": -0.65, "hydrogen_bonds_accepted": 0, "angle_from_the_leaving_atom": 175}]}, {"point": "saddle 2", "what": "Between the two ends of its descents, Si4–N2 breaks.", "unstable_mode_per_cm": "155i", "that_mode_mostly_changes": ["N2–Si4"], "free_energy_at_25_C_kJ_per_mol": {"ωB97M-V": -1.0, "PBE0-D3(BJ)": 6.8, "r²SCAN-D4": -6.6, "LC-ωPBE-D3(BJ)": 8.2, "ωB97M-V in C-PCM": 7.8}, "energy_without_thermal_terms_by_ωB97M-V_kJ_per_mol": -82.3, "centre": "Si4", "centre's_charge": 1.93, "centre's_neighbours": [{"atoms": "Si4–N2", "group": "NH(C)(Si), which leaves", "length_ang": 2.383, "bond_order": 0.22, "charge": -0.82, "hydrogen_bonds_accepted": 0}, {"atoms": "Si4–O5", "group": "OH", "length_ang": 1.661, "bond_order": 0.69, "charge": -0.89, "hydrogen_bonds_accepted": 1, "angle_from_the_leaving_atom": 79}, {"atoms": "Si4–O6", "group": "OH", "length_ang": 1.631, "bond_order": 0.78, "charge": -0.94, "hydrogen_bonds_accepted": 0, "angle_from_the_leaving_atom": 85}, {"atoms": "Si4–O7", "group": "OH", "length_ang": 1.646, "bond_order": 0.74, "charge": -0.9, "hydrogen_bonds_accepted": 0, "angle_from_the_leaving_atom": 87}, {"atoms": "Si4–F8", "group": "F", "length_ang": 1.658, "bond_order": 0.55, "charge": -0.63, "hydrogen_bonds_accepted": 0, "angle_from_the_leaving_atom": 177}]}, {"point": "the products' complex", "molecules": "SiH₃O₃F + SiCH₇N + F⁻ + 3 H₂O", "free_energy_at_25_C_kJ_per_mol": {"ωB97M-V": -27.5, "PBE0-D3(BJ)": -32.1, "r²SCAN-D4": -46.0, "LC-ωPBE-D3(BJ)": -19.0, "ωB97M-V in C-PCM": -30.9}, "energy_without_thermal_terms_by_ωB97M-V_kJ_per_mol": -113.7, "centre": "Si4", "centre's_charge": 1.97, "centre's_neighbours": [{"atoms": "Si4–N2", "group": "NH(C)(Si), which leaves", "length_ang": 3.684, "bond_order": 0, "charge": -0.83, "hydrogen_bonds_accepted": 1}, {"atoms": "Si4–O5", "group": "OH", "length_ang": 1.623, "bond_order": 0.78, "charge": -0.95, "hydrogen_bonds_accepted": 0}, {"atoms": "Si4–O6", "group": "OH", "length_ang": 1.625, "bond_order": 0.78, "charge": -0.95, "hydrogen_bonds_accepted": 0}, {"atoms": "Si4–O7", "group": "OH", "length_ang": 1.62, "bond_order": 0.79, "charge": -0.96, "hydrogen_bonds_accepted": 0}, {"atoms": "Si4–F8", "group": "F", "length_ang": 1.617, "bond_order": 0.6, "charge": -0.6, "hydrogen_bonds_accepted": 0}], "imaginary_modes_counted_as_real_per_cm": ["35i"]}], "barrier": {"at_25_C_kJ_per_mol": {"ωB97M-V": 60.7, "PBE0-D3(BJ)": 64.3, "r²SCAN-D4": 49.4, "LC-ωPBE-D3(BJ)": 66.3, "ωB97M-V in C-PCM": 60.8}, "range_over_the_methods_kJ_per_mol": 16.9, "that_range_as_percent_of_ωB97M-V's_barrier": 28, "by_ωB97M-V_it_runs": "from the separate reactants to saddle 1", "its_parts_by_ωB97M-V_kJ_per_mol": {"energy_in_a_vacuum": -27.5, "the_continuum": -3.2, "zero_point_energy": 23.5, "thermal_enthalpy": -9.6, "minus_T_times_entropy": 77.4}, "the_same_rise_by_the_structures'_B3LYP-D4_kJ_per_mol": 60.0}, "rates": [{"celsius": 25, "barrier_by_ωB97M-V_kJ_per_mol": 60.7, "log10_of_the_rate_per_second_with_1_mol_per_L_of_etchant": {"ωB97M-V": 2.2, "PBE0-D3(BJ)": 1.5, "r²SCAN-D4": 4.1, "LC-ωPBE-D3(BJ)": 1.2, "ωB97M-V in C-PCM": 2.1}, "log10_of_the_dilute_rate_constant_from_the_separate_reactants_by_ωB97M-V_L_per_mol_s": 2.2}, {"celsius": 80, "barrier_by_ωB97M-V_kJ_per_mol": 74.0, "log10_of_the_rate_per_second_with_1_mol_per_L_of_etchant": {"ωB97M-V": 1.9, "PBE0-D3(BJ)": 1.4, "r²SCAN-D4": 3.6, "LC-ωPBE-D3(BJ)": 1.1, "ωB97M-V in C-PCM": 1.9}}], "net_reaction": {"about": "That bond's reaction with the neutral reagent, between separate molecules in the continuum with no explicit water, each at 1 mol/L but for water, which is pure. Against eight measured equilibria, ωB97M-V's net reactions are 28 kJ/mol (109%) too favourable for the four in which HF replaces a borate's OH, and 6 (47%) off on average for the rest. Against the NBS tables (Wagman et al., J. Phys. Chem. Ref. Data 11, Suppl. 2, 1982), ωB97M-V in SMD hydrates a lone HF 14 kJ/mol (43%) too weakly, and a water 4 kJ/mol (16%) too strongly, which by itself makes the side with HF too high.", "smiles": "CN([SiH3])[Si](O)(O)O + F >> CN[SiH3] + O[Si](O)(O)F", "free_energy_at_25_C_kJ_per_mol": {"ωB97M-V": -78.5, "PBE0-D3(BJ)": -76.1, "r²SCAN-D4": -84.4, "LC-ωPBE-D3(BJ)": -74.0, "CCSD(T)": -78.4, "ωB97M-V in C-PCM": -79.1}, "energy_without_thermal_terms_by_ωB97M-V_kJ_per_mol": -68.4}, "other_saddles_or_held_points": {"about": "These are the structures' own B3LYP-D4 energies, with no thermal terms, above the reactants' complex. None is on the paths above.", "list": [{"between": ["intermediate 1", "an adduct"], "is_a_saddle": true, "energy_kJ_per_mol": 51.2, "changing_bonds_ang": ["O–H 1.24", "F–H 1.12", "O–H 1.23", "O–H 1.18"]}, {"between": ["the reactants' complex", "an adduct"], "is_a_saddle": true, "energy_kJ_per_mol": 61.9, "changing_bonds_ang": ["Si–F 2.40"]}, {"between": ["intermediate 1", "an adduct"], "is_a_saddle": true, "energy_kJ_per_mol": 62.2, "changing_bonds_ang": ["N–H 1.35", "F–H 1.10", "O–H 1.25", "O–H 1.18"]}, {"between": ["the reactants' complex", "an adduct"], "is_a_saddle": true, "energy_kJ_per_mol": 74.0, "changing_bonds_ang": ["Si–F 2.24"]}]}, "starts_in_the_search": 9226, "series": ["Si(OH)₃ bound to N, in which what changes is the group that leaves", "Si(OH)₃–N(CH₃)SiH₃ with each etchant"], "structures_ang": {"the separate cluster": ["C -0.378 1.606 0.671", "N -0.130 0.164 0.416", "Si -0.343 -0.855 1.806", "Si 0.340 -0.279 -1.163", "O -0.777 0.086 -2.314", "O 0.600 -1.896 -1.277", "O 1.667 0.607 -1.555", "H -1.318 1.751 1.228", "H 0.442 2.060 1.254", "H -0.470 2.164 -0.272", "H 0.502 -0.369 2.930", "H 0.029 -2.247 1.472", "H -1.755 -0.811 2.272", "H -1.658 -0.310 -2.240", "H 1.299 -2.305 -0.745", "H 1.951 0.633 -2.481"], "the reactants' complex": ["C 1.608 0.520 -2.656", "N 1.344 1.008 -1.281", "Si 1.396 2.733 -1.115", "Si 0.866 -0.139 -0.104", "O 0.742 0.546 1.376", "O 1.990 -1.331 -0.051", "O -0.599 -0.760 -0.561", "F -1.471 -2.615 1.082", "F -2.423 -1.393 2.800", "O -2.503 1.247 -0.560", "O 1.036 -3.483 1.327", "O -1.766 1.203 2.130", "H 1.771 -0.567 -2.662", "H 2.515 0.988 -3.073", "H 0.766 0.740 -3.336", "H 1.054 3.132 0.266", "H 0.445 3.378 -2.063", "H 2.752 3.241 -1.462", "H -0.160 0.839 1.679", "H 1.732 -2.146 0.452", "H -0.969 -1.487 0.005", "H -1.992 -1.961 2.027", "H -3.384 0.912 -0.783", "H -1.895 0.480 -0.683", "H 1.297 -3.466 2.260", "H 0.077 -3.239 1.322", "H -2.067 0.320 2.433", "H -2.160 1.300 1.232"], "saddle 1": ["C -0.841 1.136 -2.257", "N 0.212 0.354 -1.527", "Si 1.902 0.723 -2.114", "Si -0.003 0.380 0.338", "O -0.033 1.987 0.550", "O 1.383 -0.460 0.596", "O -1.437 -0.347 0.501", "F 0.128 0.214 2.705", "F -1.330 -2.842 0.479", "O -0.315 2.670 3.166", "O -0.455 -2.399 3.007", "O -0.265 -2.438 -1.862", "H -0.820 0.880 -3.323", "H -1.826 0.889 -1.843", "H -0.657 2.211 -2.134", "H 2.697 -0.511 -1.994", "H 1.757 1.129 -3.527", "H 2.438 1.829 -1.300", "H -0.173 2.353 1.460", "H 1.552 -0.558 1.550", "H -1.448 -1.365 0.504", "H 0.047 -0.660 -1.751", "H -0.184 1.677 3.182", "H -1.236 2.815 3.432", "H -0.765 -2.640 2.104", "H -0.261 -1.433 2.945", "H -0.648 -2.685 -0.973", "H 0.580 -2.908 -1.915"], "intermediate 1": ["C -0.350 1.863 -0.283", "N -0.546 0.389 -0.145", "Si -1.603 -0.292 -1.447", "Si -1.107 -0.210 1.694", "O -1.258 -1.721 0.968", "O 0.335 0.208 2.373", "O -2.336 0.914 1.572", "F -1.699 -0.798 3.186", "F 2.017 -0.569 -0.943", "O 2.632 0.906 1.066", "O 1.191 -2.874 0.052", "O 1.659 0.392 -3.339", "H 0.184 2.254 0.593", "H 0.238 2.086 -1.184", "H -1.321 2.368 -0.355", "H -1.070 -1.598 -1.874", "H -1.537 0.665 -2.576", "H -2.997 -0.385 -0.976", "H 0.323 -2.577 0.390", "H 1.120 0.498 1.849", "H -2.928 0.918 2.338", "H 1.563 -2.050 -0.353", "H -1.668 -2.393 1.532", "H 2.498 0.330 0.259", "H 1.110 1.181 -3.217", "H 0.386 -0.040 -0.313", "H 1.798 0.038 -2.420", "H 3.365 0.499 1.552"], "saddle 2": ["C -0.270 2.183 -0.146", "N -0.450 0.875 0.524", "Si -1.870 0.746 1.575", "Si 1.550 0.085 1.552", "O 0.448 -1.005 2.146", "O 2.078 -0.131 0.024", "O 1.662 1.572 2.248", "F 2.889 -0.502 2.334", "F 0.315 -0.866 -1.722", "O -0.521 -2.746 0.021", "O 1.471 -2.199 -3.679", "O -2.000 0.019 -2.663", "H 0.675 2.192 -0.705", "H -0.238 2.996 0.598", "H -1.094 2.409 -0.842", "H -2.344 -0.651 1.616", "H -1.521 1.240 2.926", "H -2.949 1.613 1.031", "H 0.793 -1.605 2.827", "H 1.429 -0.365 -0.694", "H 1.037 2.266 2.003", "H -0.498 0.159 -0.210", "H -0.273 -2.264 0.833", "H -0.246 -2.125 -0.692", "H 1.047 -1.707 -2.930", "H 2.051 -2.846 -3.251", "H -1.124 -0.293 -2.326", "H -2.045 0.949 -2.397"], "the products' complex": ["C -0.676 2.904 -0.388", "N 0.018 1.772 -1.024", "Si 0.681 1.990 -2.623", "Si -0.939 -1.785 -1.065", "O -1.674 -0.339 -0.996", "O -1.576 -2.838 -0.005", "O 0.675 -1.656 -1.005", "F -1.267 -2.456 -2.499", "F 1.564 -0.080 0.762", "O -0.581 0.292 2.242", "O -0.674 -2.464 2.479", "O 2.086 -2.297 2.096", "H -1.431 3.314 -1.078", "H -1.200 2.567 0.519", "H 0.009 3.723 -0.107", "H -0.440 2.301 -3.543", "H 1.340 0.724 -3.016", "H 1.667 3.103 -2.708", "H -1.077 0.481 -1.060", "H -1.272 -2.751 0.946", "H 1.067 -1.022 -0.322", "H 0.232 0.210 1.676", "H -1.282 0.552 1.626", "H 0.675 1.325 -0.371", "H 0.305 -2.567 2.406", "H -0.775 -1.482 2.511", "H 1.974 -1.424 1.635", "H 2.569 -2.096 2.912"]}, "run_times": ["search by a learned potential (OrbMol-v2) plus a model of solvation (28 atoms): 637 s on 32 vCPUs (AMD EPYC).", "convergence of saddles, with the descents to their ends, by B3LYP-D4 in C-PCM water, in PySCF, 6 runs (28 atoms): 500 to 1,087 s each on 8 vCPUs (AMD EPYC, Intel Xeon).", "relaxation of the lowest candidates by B3LYP-D4 in C-PCM water, in PySCF, 3 runs (28 atoms): 325 to 685 s each on 8 vCPUs (AMD EPYC, Intel Xeon).", "vibrations by B3LYP-D4 in C-PCM water, in PySCF, 6 runs (16 to 28 atoms): 153 to 1,706 s each on 16 vCPUs (AMD EPYC, Intel Xeon).", "def2-TZVPD single points in PySCF, in four functionals in SMD water, and in ωB97M-V also in C-PCM and a vacuum, 13 runs (2 to 28 atoms): 11 to 1,533 s each on 4 vCPUs (AMD EPYC, Intel Xeon).", "search by a learned potential (OrbMol-v2) plus a model of solvation, 2 runs (12 to 16 atoms): 222 to 333 s each on 16 vCPUs (AMD EPYC).", "relaxation of the lowest candidates by B3LYP-D4 in C-PCM water, in PySCF, 5 runs (2 to 16 atoms): 12 to 235 s each on 4 vCPUs (AMD EPYC).", "vibrations by B3LYP-D4 in C-PCM water, in PySCF, 4 runs (2 to 12 atoms): 7 to 189 s each on 4 vCPUs (AMD EPYC).", "search by a learned potential (OrbMol-v2) plus a model of solvation, 3 runs (2 to 10 atoms): 11 to 142 s each on 4 vCPUs (AMD EPYC)."]}